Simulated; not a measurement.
{"formula": "Ba2NbVS6", "space_group": "C2/m", "property": "magnetic ordering temperature, exchange couplings and magnons", "method": {"name": "r²SCAN linear response, with a classical Monte Carlo", "program": "The DFT code and UppASD 6.0.2", "known_error": "On insulators it came within a fifth of the measured ordering temperature for 10 of 16 in our first test, but within a quarter for only 3 of 11 in a second, where it gave 0.5 to 5 times the measured one."}, "notes": ["The spins are turned slightly, with all the electrons free to relax, and the energy is mapped on E = −Σ J e·e over pairs of unit vectors, so a positive J favours parallel spins.", "The magnons are from linear spin-wave theory without anisotropy.", "The response is on a k-mesh of 36 points, with 412 empty bands and a smearing of 0.05 eV.", "The Curie–Weiss temperature is much rougher than an ordering temperature, and can have the wrong sign where couplings compete.", "A coupling's neighbours are the number of such pairs that an atom of its first site has, on average.", "With the same couplings, quantum spins S would have mean-field and Curie–Weiss temperatures (S + 1)/S times as large as these classical ones.", "The remaining notes are on the crystal's structure and ground state.", "r²SCAN can choose the wrong magnetic order, or give one to a crystal that really has none."], "caution": "Some of these results are doubtful; see the notes after them.", "structure": {"cell": {"a": 11.894, "b": 6.805, "c": 12.294, "beta": 111.9}, "sites": [["Ba", "4i", 0.1283, 0, 0.3685], ["Ba", "4i", 0.288, 0, 0.8771], ["Nb", "2a", 0, 0, 0], ["Nb", "2d", 0, 0.5, 0.5], ["V", "4i", 0.4249, 0, 0.2465], ["S", "4i", 0.2189, 0, 0.1025], ["S", "4i", 0.3662, 0, 0.6102], ["S", "8j", 0.0188, 0.2523, 0.8661], ["S", "8j", 0.1231, 0.2524, 0.6402]], "relaxed_in": "r²SCAN", "starting_structure": "a calculated one from the Alexandria database"}, "values": {"neel_temperature_K": 79, "mean_field_temperature_K": 215, "curie_weiss_temperature_K": -224, "model_keeps_the_order": true, "magnon_bandwidth_meV": 69, "fastest_magnon_speed_km_per_s": 45, "slowest_magnon_speed_km_per_s": 13, "mean_spins_with_what_they_induce_μB": {"V": 1.68}, "chief_couplings": [{"pair": "V–V", "distance_Å": 5.81, "neighbours": 1, "spins": "opposed", "J_meV": -39.4}, {"pair": "V–V", "distance_Å": 6.8, "neighbours": 2, "spins": "parallel", "J_meV": -1.0}, {"pair": "V–V", "distance_Å": 6.85, "neighbours": 2, "spins": "opposed", "J_meV": -5.7}, {"pair": "V–V", "distance_Å": 6.85, "neighbours": 4, "spins": "opposed", "J_meV": -1.7}, {"pair": "V–V", "distance_Å": 6.93, "neighbours": 1, "spins": "parallel", "J_meV": -0.9}, {"pair": "V–V", "distance_Å": 8.62, "neighbours": 2, "spins": "parallel", "J_meV": 0.8}]}, "ground_state": {"method": "r²SCAN", "program": "dft", "energy_above_hull_meV_per_atom": 34, "magnetic_order": "antiferromagnetic"}, "notes_on_the_results": {"notes": ["In this calculation it is an insulator, with a gap of 0.15 eV. That is judged on a k-mesh, between whose points so narrow a gap may close.", "All of one atom's couplings add up to: V +55.5 meV. In such a sum each counts as positive where it favours this order. The model fades them out between 7 and 14 Å, and each sum is of the faded ones, though the chief couplings are given whole. In the model, parallel spins lie 57 meV per spin above this order, with the structure held.", "In the model this order is stable against every small turn, so no spiral, canting or other order lies lower.", "The remaining notes are on the crystal's structure and ground state.", "The crystal's relaxation began in space group R-3m with 20 atoms in the primitive cell, and didn't keep that symmetry.", "Calculated moments can open a gap as narrow as this crystal's in one that is really a metal, as r²SCAN's do in TaSe₂, though a real gap may also be wider."]}, "run_times": {"this_property": ["r²SCAN single point (40 atoms, 16 k-points, spin-polarised, light settings): 21 s on 16 vCPUs (Intel Xeon).", "r²SCAN single point with exchange couplings (40 atoms, 36 k-points, spin-polarised): 13 min on 32 vCPUs (Intel Xeon).", "UppASD, classical Heisenberg Monte Carlo temperature scan with the model's ground state and spin waves (4 spins and 102 couplings per cell, supercells of some thousands of spins): 20 s on 16 vCPUs (Intel Xeon).", "Together these used 7.0 vCPU-hours."]}}